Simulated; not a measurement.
{"formula": "Cs3SmEr2Se6", "space_group": "C2/m", "property": "band gap", "method": {"name": "HSE06, without phonons or spin–orbit coupling", "program": "our DFT code", "known_error": "In our tests on six semiconductors with 4f electrons in the core, HSE06's gap was narrower than the measured one, mostly an edge of absorption, by 0.35 eV on average and by up to 0.6."}, "notes": ["HSE06's band edges were sought on its k-mesh, at points where the ground state's bands lie at or near their edges, and where its own levels pointed to a narrower gap. So a place that symmetry doesn't fix is usually taken from those bands, and is only rough.", "Real 4f levels can lie within the gap, and absorb light below it.", "Coordinates of k are in the reciprocal axes of the conventional cell.", "The remaining notes are on the crystal's structure and ground state.", "Sm and Er are calculated as trivalent, with their 4f electrons held in the core, so those moments and levels are left out. Their PAW files are pslibrary's, regenerated with an added f projector that was set by agreement with VASP.", "Sm's empty 4f level may really lie below the conduction band, and narrow the gap."], "values": {"band_gap_eV": 2.56, "gap_type": "indirect", "valence_top_at": "Γ", "conduction_bottom_at": "zone-boundary point k = (0, 1, 0)", "least_direct_gap_eV": 3.03, "least_direct_gap_at": "near k = (0.5, 0.39, −0.5)"}, "structure": {"cell": {"a": 7.288, "b": 12.623, "c": 8.661, "beta": 106.3}, "sites": [["Cs", "2a", 0, 0, 0], ["Cs", "4g", 0, 0.3353, 0], ["Sm", "2d", 0, 0.5, 0.5], ["Er", "4h", 0, 0.1668, 0.5], ["Se", "4i", 0.2213, 0, 0.6861], ["Se", "8j", 0.2327, 0.3296, 0.687]], "relaxed_in": "r²SCAN+rVV10", "starting_structure": "a calculated one from the Alexandria database"}, "ground_state": {"method": "r²SCAN+rVV10", "program": "our DFT code", "energy_above_hull_meV_per_atom": 2, "band_gap_eV": 2.08, "magnetic_order_without_4f_moments": "none"}, "run_times": {"this_property": ["Our DFT code, HSE06 single point with band energies (12 atoms, 30 k-points, bands at 5 k-points): 6.0 min on 16 vCPUs (Intel Xeon)."]}}